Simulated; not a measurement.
{"formula": "Ba2Ag5Zn3", "space_group": "P-4m2", "property": "electric field gradients and quadrupole couplings", "method": {"name": "r²SCAN", "program": "dft", "known_error": "In our tests on 74 crystals, 83 quadrupole couplings of various elements lay typically 10% from the measured ones, and within 25% four times in five, though small ones can be far off."}, "notes": ["The gradients are for atoms at rest. Vzz is the tensor's principal value of largest size. A coupling is the size of eQVzz/h, for the isotope's tabulated quadrupole moment Q (Stone, IAEA, INDC(NDS)-0833, 2021). A site's number counts its element's sites in the structure's order."], "caution": "Some of these results are doubtful; see the notes after them.", "values": {"sites": {"Ba": {"Vzz_1e21_V_per_m2": 1.87, "asymmetry": 0.53, "isotope": "137Ba", "quadrupole_coupling_size_MHz": 10.6, "highest_NQR_line_MHz": 5.57}, "Ag1": {"Vzz_1e21_V_per_m2": 5.11, "asymmetry": 0.0}, "Ag2": {"Vzz_1e21_V_per_m2": 5.33, "asymmetry": 0.0}, "Ag3": {"Vzz_1e21_V_per_m2": 10.1, "asymmetry": 0.0}, "Ag4": {"Vzz_1e21_V_per_m2": -5.7, "asymmetry": 0.16}, "Zn1": {"Vzz_1e21_V_per_m2": 2.37, "asymmetry": 0.0, "Vzz_axis": "along c", "isotope": "67Zn", "quadrupole_coupling_size_MHz": 7.0, "highest_NQR_line_MHz": 2.1}, "Zn2": {"Vzz_1e21_V_per_m2": 1.07, "asymmetry": 0.22, "Vzz_axis": "at right angles to c", "isotope": "67Zn", "quadrupole_coupling_size_MHz": 3.14, "highest_NQR_line_MHz": 0.934}}}, "structure": {"cell": {"a": 4.722, "c": 10.579}, "sites": [["Ba", "2g", 0, 0.5, 0.2508], ["Ag", "1a", 0, 0, 0], ["Ag", "1b", 0.5, 0.5, 0], ["Ag", "1c", 0.5, 0.5, 0.5], ["Ag", "2g", 0, 0.5, 0.8565], ["Zn", "1d", 0, 0, 0.5], ["Zn", "2g", 0, 0.5, 0.6075]], "relaxed_in": "r²SCAN", "starting_structure": "a calculated one from the Alexandria database"}, "ground_state": {"method": "r²SCAN", "program": "dft", "energy_above_hull_meV_per_atom": 53, "magnetic_order": "none"}, "notes_on_the_results": {"notes": ["At Ba, Ag1, Ag2, Ag3 and Ag4, a coarser mesh of k-points may change the gradient by up to a quarter, or by 0.04 × 10²¹ V/m² where it is small."]}, "run_times": {"this_property": ["r²SCAN single point with electric field gradients (10 atoms, 1,620 k-points): 40 s on 16 vCPUs (Intel Xeon).", "r²SCAN single point with electric field gradients (10 atoms, 768 k-points): 87 s on 4 vCPUs (Intel Xeon).", "Together these used 16 vCPU-minutes."]}}